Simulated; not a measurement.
{"formula": "Mn5Co6Ga", "space_group": "Cmmm", "property": "Bader charges", "method": {"name": "r²SCAN, with Bader's analysis of the density", "program": "our DFT code", "known_error": "In our tests on over 100 crystals, our DFT code's and VASP's mean charges of an element differed by 0.01 e in the median, and by about 0.3 e at most, in perchlorates, where our DFT code's match a calculation with all the electrons."}, "notes": ["A Bader charge is not an oxidation state: in a salt it's usually smaller, and in an alloy it also counts how the atoms share the space.", "Our own script averages the atoms' charges, and gives any maximum of the density on a bond between two like atoms of a non-metal or metalloid to those atoms.", "Electrons between the atoms, as in an electride, count as an atom's unless the density has a maximum there.", "The remaining notes are on the crystal's structure and ground state.", "r²SCAN puts the magnetic metals Cr, Fe and Co too low in energy beside many of their compounds, so one that has been made can seem unstable, most of all where that element is among its competing phases.", "r²SCAN can give a metal moments that are too large, or that the real one lacks, and can choose the wrong order.", "r²SCAN's large moments on Mn made several metals' volumes over 5% too large in our tests."], "structure": {"cell": {"a": 4.006, "b": 12.036, "c": 5.69}, "sites": [["Mn", "2a", 0, 0, 0], ["Mn", "4i", 0, 0.333, 0], ["Mn", "4j", 0, 0.3352, 0.5], ["Co", "4l", 0, 0.5, 0.2423], ["Co", "8n", 0, 0.1683, 0.2476], ["Ga", "2d", 0, 0, 0.5]], "relaxed_in": "r²SCAN", "starting_structure": "a calculated one from the Alexandria database"}, "values": {"mean_charges_e": {"Mn": 0.49, "Co": -0.44, "Ga": 0.21}, "mean_basin_volumes_Å3": {"Mn": 10.4, "Co": 12.2, "Ga": 11.8}}, "ground_state": {"method": "r²SCAN", "program": "our DFT code", "energy_above_hull_meV_per_atom": 53, "magnetic_order": "ferromagnetic"}, "run_times": {"this_property": ["Our DFT code, r²SCAN single point with Bader charges (12 atoms, 576 k-points, spin-polarised): 61 s on 16 vCPUs (AMD EPYC)."]}}